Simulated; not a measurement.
{"formula": "ZrSnS4", "space_group": "Pmn2_1", "property": "refractive index and optical absorption", "method": {"name": "r²SCAN+rVV10 by independent particles, moved to HSE06's gap, without excitons, local fields, phonons or spin–orbit coupling", "program": "dft", "known_error": "In our tests on 54 crystals with direct gaps over 1.2 eV, it missed the refractive index measured below the gap by 3% on average, while Abbe numbers were about a quarter too high, and absorption near the edge was often only half the measured."}, "notes": ["Local fields would lower the index and the absorption most for light polarised perpendicular to its layers. In our tests on four layered semiconductors, that index less the one within the layers was 0.2 to 0.6 too high, so a large birefringence may be half the real one, and a small one many times too small or of the wrong sign."], "caution": "Some of these results are doubtful; see the notes after them.", "values": {"refractive_index_at_long_wavelengths": 2.83, "electronic_permittivity": 7.98, "refractive_index_at_589_nm": 3.33, "refractive_index_at_589_nm_by_polarisation": {"along a": 3.55, "along b": 3.6, "along c": 2.83}, "birefringence_at_long_wavelengths": 0.398, "birefringence_at_589_nm": 0.771, "abbe_number": null, "onset_of_direct_absorption_at_1_per_μm_eV": 1.73, "onset_above_band_gap_eV": 0.8, "onset_of_direct_absorption_at_10_per_μm_eV": 2.36, "direct_absorption_at_589_nm_per_μm": 7.8, "efficiency_of_an_ideal_solar_cell_0.5_μm_thick_by_direct_absorption_percent": 13.7}, "structure": {"cell": {"a": 3.658, "b": 6.422, "c": 11.894}, "sites": [["Zr", "2a", 0, 0.0825, 0], ["Sn", "2a", 0, 0.4186, 0.4997], ["S", "2a", 0, 0.0803, 0.622], ["S", "2a", 0, 0.4213, 0.1222], ["S", "2a", 0, 0.7425, 0.8774], ["S", "2a", 0, 0.7559, 0.3775]], "relaxed_in": "r²SCAN+rVV10", "starting_structure": "a calculated one from the Open Quantum Materials Database"}, "ground_state": {"method": "r²SCAN+rVV10", "program": "dft", "energy_above_hull_meV_per_atom": 68, "magnetic_order": "none"}, "notes_on_the_results": {"notes": ["Every transition is moved up by 0.52 eV, which makes the least direct gap 1.40 eV, as in HSE06. The band gap in HSE06 is 0.93 eV, and without phonons nothing is absorbed between the two.", "The transition across r²SCAN+rVV10's least direct gap, at Γ, is weak: its Kane energy 2|p|²/m is 0.31 eV, as a mean over polarisations (0.00 along a, 0.00 along b and 0.93 along c). The first transition at that point whose mean Kane energy is 1 eV or more lies 0.31 eV higher.", "Direct absorption that is under 1 per μm, but can still matter in a thick piece, begins at the least direct gap of 1.40 eV.", "Some polarisation reaches 1 per μm at 1.53 eV, and at 1.95 eV all of them do, a spread of 0.41 eV. By axis, it is first reached at 1.95 eV along a, 1.71 eV along b and 1.53 eV along c.", "Up to 8 eV, the mean ε₂, smoothed by 0.1 eV, has peaks of 7.4 at 2.8 eV, 6.5 at 3.9 eV and 12 at 6.5 eV.", "Light of 589 nm lies above the direct gap, so the index there is the real part of a complex one, which we haven't tested and which can change fast with the wavelength. The mean index rises by 0.3067 from 656 to 486 nm, for an Abbe number of 7.6, which doesn't count, since the crystal absorbs at or near those wavelengths.", "Sunlight (AM1.5G) offers 51.8 mA/cm² above the band gap of 0.93 eV, of which a film 500 nm thick on a mirror, with no reflection at its front, absorbs 23.9 by direct transitions. With only the radiative loss of a perfect absorber with that gap, a film's efficiency would be 13.7%. With so indirect a gap a real film also absorbs with a phonon's help, as silicon does, and could be far more efficient.", "The onsets share the error of HSE06's gap. In our tests on 27 semiconductors to which it gave under 1 eV, HSE06 missed the measured gap by 0.2 eV on average.", "The remaining notes are on the crystal's structure and ground state.", "In r²SCAN+rVV10, a gap as narrow as this crystal's is often half the real one, or less."]}, "run_times": {"this_property": ["HSE06 single point (12 atoms, 64 k-points): 21 s on 16 vCPUs (AMD EPYC).", "r²SCAN+rVV10 single point with independent-particle optics (12 atoms, 112 k-points, 56-point k-mesh for the optics, 113 bands, k·p interpolation between the k-points): 60 s on 4 vCPUs (AMD EPYC).", "r²SCAN+rVV10 single point with independent-particle optics (12 atoms, 112 k-points, 1 k-point for the optics, 28 empty bands): 35 s on 4 vCPUs (AMD EPYC).", "Together these used 12 vCPU-minutes."]}}